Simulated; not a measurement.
{"formula": "Ag2ZnAl2", "space_group": "C2/c", "property": "optical response and colour of a metal", "method": {"name": "r²SCAN", "program": "dft", "known_error": "In our tests on 21 metals, its reflectance near 633 nm missed the measured one by 4 percentage points in the median, but by 19 to 28 in copper, TiN and AuAl₂, and in an earlier test by 38 in VN."}, "notes": ["The spectrum is that of independent particles, without local fields or spin–orbit coupling. The free electrons' damping isn't calculated, but taken as 0.1 eV. The transitions between bands are smeared by 0.1 eV, and their lifetimes, which would smooth peaks and dips, are left out.", "A reflectance is a flat surface's at normal incidence, and the colour is that of its mirror reflection in daylight. They and ε are means over polarisations. The film is free-standing and has that mean ε, and the sunlight is AM1.5G. The sphere is far smaller than the wavelength, and a value for a range is a mean over photon energy.", "r²SCAN puts the filled d bands of Ag too high, so any transitions from them begin too low, in a true metal by some tenths of an eV.", "The lowest plasmon is taken as the first energy at which ε₁ rises through zero with an ε₂ under 2, or under 5 if that zero is sharp. The strongest peak of energy loss can lie far higher. Over 8 eV ε₁ often grazes zero, so the plasmon can be many eV wide, and another zero could have counted. Its energy hasn't been tested against measurement."], "values": {"unscreened_plasma_energy_of_free_electrons_eV": 6.86, "least_unscreened_plasma_energy_over_polarisations_eV": 5.64, "polarisation_of_plasmon_and_onset": "in the direction in which the crystal conducts best", "lowest_plasmon_eV": 12.23, "interband_onset_eV": null, "reflectance_percent": {"450 nm": 76, "550 nm": 73, "633 nm": 71, "650 nm": 71}, "permittivity_at_633_nm": {"ε1": -12, "ε2": 39}, "interband_ε2": {"0.5 eV": 50, "0.75 eV": 32, "1 eV": 27, "1.25 eV": 29, "1.5 eV": 39, "2 eV": 38, "3 eV": 14, "5 eV": 2.3}, "plasmonic_quality_−ε1/ε2_at_633_nm": 0.32, "colour_CIELAB": {"L*": 88, "a*": 0, "b*": -2, "C*": 2}, "sunlight_absorbed_by_an_opaque_piece_percent": 27, "daylight_through_a_10_nm_film_percent": 10, "width_of_hyperbolic_range_eV": 0.0, "absorption_of_a_small_sphere_in_water_um2_per_um3": {"400 to 700 nm": 7.3, "700 to 1350 nm": 3.1}, "mean_interband_ε2_from_800_to_2500_nm": 33}, "structure": {"cell": {"a": 9.961, "b": 4.834, "c": 7.305, "beta": 114.58}, "sites": [["Ag", "8f", 0.1909, 0.1614, 0.1444], ["Zn", "4e", 0, 0.8263, 0.25], ["Al", "8f", 0.1024, 0.338, 0.45]], "relaxed_in": "r²SCAN", "starting_structure": "a calculated one from the Alexandria database"}, "ground_state": {"method": "r²SCAN", "program": "dft", "energy_above_hull_meV_per_atom": 40, "magnetic_order": "none"}, "notes_on_the_results": {"notes": ["The free electrons' plasma energy is 6.86 eV (8.6 at 15° from a, 5.9 at 40° from c and 5.6 along b). The plasmon is given for light polarised in the direction in which the crystal conducts best. With the transitions between bands, the lowest plasmon lies at 12.23 eV, where that polarisation's ε₁ rises through zero and ε₂, with the free electrons' part, is 1.1.", "Up to 8 eV, the mean ε₂ of the transitions between bands has a local peak of 42 at 1.7 eV. For light polarised in the direction in which the crystal conducts best, the ε₂ of the transitions between bands is already over 1 at 0.3 eV, the lowest energy that is looked at, so no onset is given. A clear window, in which it stays under 1 just above the plasmon, is looked for only where the plasmon lies under 5 eV.", "At 633 nm, depending on the polarisation, the reflectance runs from 67 to 77%, a contrast of 10 points.", "The absorption of a small sphere of it in water has no strong, clear peak between 0.5 and 5 eV, but rises to 184 μm² per μm³ by 5 eV. The sphere's plasmon needs ε₁ near −3.5 and a small ε₂.", "From 1.08 eV to 1.79 eV, ε₁ is negative for one polarisation and positive for another. But to count as hyperbolic it has to be larger in size than ε₂ in both, and no such range is 0.05 eV wide. Within that stretch it comes nearest at 1.40 eV, where ε is −31 + 33i at 23° from a and 16 + 36i at 48° from c."]}, "run_times": {"this_property": ["r²SCAN single point with independent-particle optics (10 atoms, 400 k-points, 200-point k-mesh for the optics, 106 bands, k·p interpolation between the k-points): 48 s on 16 vCPUs (AMD EPYC)."]}}